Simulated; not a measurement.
{"formula": "MgPd4Pt4", "space_group": "I4/mmm", "property": "plasma frequency and Fermi velocity", "method": {"name": "r²SCAN", "program": "The DFT code and BoltzTraP2 26.3.1", "known_error": "In our tests on 28 metals, its plasma frequencies missed the measured ones by 13% in the median and were mostly too high, most of all in the magnets Fe and FeSn, at 1.7 and 2.6 times the measured."}, "notes": ["BoltzTraP2 interpolated the bands from 2418 irreducible k-points. The sums over the Fermi surface are at 300 K, without spin–orbit coupling. The plasma frequency is Drude's, unscreened. All electrons are taken to have one mean free path λ, which isn't calculated. Correlations that make electrons heavier are left out."], "values": {"plasma_frequency_eV": 5.54, "rms_fermi_velocity_1e5_m_per_s": 4.11, "resistivity_times_mean_free_path_1e-16_ohm_m2": 7.89, "lowest_plasma_frequency_eV": 5.31, "highest_plasma_frequency_eV": 5.97, "resistivity_times_mean_free_path_along_best_axis_1e-16_ohm_m2": 7.02, "resistivity_times_mean_free_path_along_worst_axis_1e-16_ohm_m2": 8.4}, "structure": {"cell": {"a": 8.411, "c": 3.838}, "sites": [["Mg", "2a", 0, 0, 0], ["Pd", "8h", 0.3345, 0.3345, 0], ["Pt", "8i", 0.3324, 0, 0]], "relaxed_in": "r²SCAN", "starting_structure": "a calculated one from the Alexandria database"}, "ground_state": {"method": "r²SCAN", "program": "dft", "energy_above_hull_meV_per_atom": 25, "magnetic_order": "none"}, "notes_on_the_results": {"notes": ["The plasma frequency is 5.31 eV in the ab plane and 5.97 along c, with a root mean square of 5.54. On their own k-mesh, these sums have 1.05 states per eV and atom at the Fermi level.", "The resistivity times λ is 8.40 × 10⁻¹⁶ Ω m² in the ab plane and 7.02 along c, with a harmonic mean of 7.89."]}, "run_times": {"this_property": ["r²SCAN single point with band energies (9 atoms, 320 k-points, bands at 78 k-points): 17 s on 4 vCPUs (AMD EPYC).", "r²SCAN single point with band energies, 10 runs (9 atoms, 320 k-points): from 9 s (bands at 159 k-points) to 20 s (bands at 806 k-points) on 16 vCPUs (AMD EPYC), summing to 2.6 min.", "BoltzTraP2, band interpolation and Boltzmann transport, 5 runs (9 atoms, 8 bands): from 8 s (159 irreducible k-points) to 46 s (2,418 irreducible k-points) on 4 vCPUs (AMD EPYC), summing to 92 s.", "Together these used 49 vCPU-minutes."]}}